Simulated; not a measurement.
{"formula": "ScMg", "space_group": "Pm-3m", "property": "orbital make-up of the electronic states", "method": {"name": "r²SCAN, with Löwdin's projections of the states", "program": "our DFT code", "known_error": "In our tests on 61 crystals, our DFT code and VASP agreed within 0.05 eV on a centre and 1 point on a share nine times in ten, but another choice of orbitals often changes a share by 10 to 60% of itself, and typically moves a centre by 0.1 eV, or by 0.3 for an early metal's d and 0.7 for a metal's p."}, "notes": ["Our DFT code projects the states on free atoms' orbitals, made orthogonal by Löwdin's method, and our own script averages over energy, so counts and shares are approximate.", "A shell's centre is the mean energy of the middle 80% of its filled states, over all its element's atoms, and its marks are the means around their 10% and 90% points. Its count includes its share of the bonds, so a formally empty shell has one too.", "Energies are from the Fermi level, and states are counted down to −17 eV. A shell may have gaps between its marks, so its centre is a mean and needn't be a level. Weight in a distant band can pull a mark far out, and the centre too.", "Densities of states are of both spins, and are converged to about 5%, except beside narrow peaks and in dips. Those at the Fermi level are averaged over about 0.1 eV, so beside a steep edge they take in its tail.", "The rest of the states lies in shells that aren't named, such as most elements' outer s, or in no orbital, as between the atoms. Most metals' empty p shells aren't projected on, so their neighbours' counts and shares take in part of that weight.", "The d shell of Sc is wide enough to take in part of the neighbours' states, so its weight in the filled states and at the Fermi level can be too high."], "caution": "The crystal's structure or ground state is in some doubt; see the notes after the results.", "structure": {"cell": {"a": 3.598}, "sites": [["Sc", "1a", 0, 0, 0], ["Mg", "1b", 0.5, 0.5, 0.5]], "relaxed_in": "r²SCAN", "starting_structure": "a calculated one from the Open Quantum Materials Database"}, "values": {"filled_shells": {"Sc 3d": {"electrons_per_atom": 2.1, "centre_eV": -0.89, "lower_mark_eV": -2.5, "upper_mark_eV": -0.1}}, "states_at_the_fermi_level_per_eV_per_atom": 1.01, "mean_states_per_eV_per_atom_in_ranges_from_the_fermi_level": {"−1.5 to 0 eV": 0.84, "−0.3 to 0 eV": 1.14, "0 to 0.3 eV": 0.85, "0 to 1.5 eV": 0.91}, "shares_at_the_fermi_level_percent": {"Sc 3d": 78, "the rest": 22}, "states_at_the_fermi_level_per_eV_per_atom_of_its_element": {"Sc 3d": 1.59}}, "ground_state": {"method": "r²SCAN", "program": "our DFT code", "energy_above_hull_meV_per_atom": 0, "magnetic_order": "antiferromagnetic", "kind_of_order_is_decided_in_this_method": false}, "notes_on_the_results": {"notes": ["Within 1.5 eV of the Fermi level the density of states, per eV and atom and averaged over about 0.1 eV, is highest (1.55) at the upper end of that range. Within 1.5 eV of the Fermi level it is lowest (0.42) at the lower end of that range.", "The remaining notes are on the crystal's structure and ground state.", "The crystal's relaxation began in space group Pmma with 4 atoms in the primitive cell, and ended within 0.03 Å of the higher symmetry of space group Pm-3m.", "The magnetic order is undecided, since the lowest states are too close to rank with confidence. DFT often gives a metal weak moments that the real one lacks, so this one's may not be real.", "In its magnetic order, a distortion strains the crystal by up to 0.7%, which is averaged out in the structure that is given."]}, "run_times": {"this_property": ["Our DFT code, r²SCAN single point with density of states (8 atoms, 250 k-points, 1,458-point k-mesh for the density of states, spin-polarised): 37 s on 16 vCPUs (Intel Xeon)."]}}